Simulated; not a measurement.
{"property": "adsorption energy", "adsorbate": "iPrOH", "adsorbate_name": "isopropanol", "adsorbate_formula": "C3H8O", "surface": "bare β-Ga₂O₃(010)", "series": ["Adsorption of water and the alcohols, ROH, on bare β-Ga₂O₃(010), changing the group R", "Adsorption of iPrOH on bare oxides, changing the oxide", "Adsorption of iPrOH on β-Ga₂O₃(010), changing how the surface is ended"], "definition": "The energy of the slab with one adsorbate, less those of the relaxed clean slab and the free adsorbate, so that a negative one means binding. It has no zero-point, thermal or spin–orbit term.", "method": "Plane-wave PAW DFT, with a dipole correction and Gaussian smearing of 0.01 eV, extrapolated to none. r²SCAN+rVV10 relaxed the slabs at a cutoff of 570 eV with the Γ point. rev-vdW-DF2, RPBE-D3, HSE06-D3 and ωB97M-V are self-consistent single points on those structures, at 510 eV (570 for ωB97M-V). D3 is the dftd3 library's, with zero damping for RPBE and Becke–Johnson damping for HSE06. The free adsorbate is in a box, at Γ, relaxed from a conformer that the learned potential OrbMol chose. The DFT code's cutoffs are the middle of a smooth edge, and its single points have its search for lower electronic states. The slab's runs have no spin, and that with the adsorbate was tested for a magnetic state.", "slab": "The slab was cut from the bulk crystal, with 6 planes, of which the lowest 2 are held. Its back is bare and relaxed. Its cell has 48 Ga and 72 O, and one adsorbate on one side, which is 0.73 per nm².", "search": "The learned potential PET-MAD with D3 and another learned potential proposed poses from 240 starts and 48 further moves. DFT took a few steps in 10 trials, and went on to relax 4. The search was for the whole molecule, and didn't look for its reactions, whose products may lie much lower. Starts were put in contact, so a barrier may lie between the gas and a structure here.", "known_errors": "Against 25 measured energies of small molecules on bare MgO, TiO₂ and ZnO, r²SCAN+rVV10 passed our check. It missed them by 0.12 eV on average (20% of their mean), always binding too strongly, and changes between like cases by 0.08 eV (23%). The other methods' errors in the energies were 9% in rev-vdW-DF2, 17% in RPBE-D3, 24% in HSE06-D3 and 19% in ωB97M-V. In 76 adsorptions of molecules on silicon and, less often, its oxide and nitride, mostly weak ones, the mean differences from our values corrected to CCSD(T) were 8% (0.05 eV) for r²SCAN+rVV10, 10% for rev-vdW-DF2, 12% for ωB97M-V, 15% for RPBE-D3 and 17% for HSE06-D3. In 70 random cases, two searches that were at least as thorough as this one differed by over 0.05 eV in five (by up to 1.2 eV, or about 50%), and in a sixth only one of them found a minimum with the molecule whole. So a lower structure is missed in a few per cent or more. In 25 cases, 1.3 to 2 times the area moved the energy by 0.02 eV on average (1%), and 0.19 at most. In 27 cases on nine crystalline faces, a slab half as thick again moved it by 0.01 eV on average (1%) and 0.08 at most, but on rutile TiO₂(110) the thickness moved it by up to 0.3 eV (12%).", "notes": ["The energies here count from a higher, metastable form."], "adsorption_energy_eV": {"r²SCAN+rVV10": -2.12, "rev-vdW-DF2": -1.85, "RPBE-D3": -1.67, "HSE06-D3": -2.03, "ωB97M-V": -2.07}, "agreement": "The 5 functionals agree on the sign. They span 0.45 eV, or 21% of r²SCAN+rVV10's value.", "log10_of_the_desorption_rate_per_s": {"about": "Only an estimate, which takes the binding energy for the barrier. Its prefactor of 1e16 per second is assumed, and could be off by two or three powers of ten. Each 0.1 eV of error in the energy is about another, and r²SCAN+rVV10 mostly binds too strongly, so the true rate is probably higher, and may lie outside the range. A reaction may come first.", "150 °C": {"r²SCAN+rVV10": -9, "range_over_the_functionals": [-9, -4]}, "300 °C": {"r²SCAN+rVV10": -3, "range_over_the_functionals": [-3, 1]}}, "in_r²SCAN+rVV10": {"geometry": {"about": "A bond here is a distance within 0.4 Å of the sum of two covalent radii, or 0.3 Å with H.", "binding": "Its O is bonded to 1 Ga of the surface. It donates 1 hydrogen bond.", "bonds_to_the_surface": {"adsorbate O (which had bonds to 1 C and 1 H) to surface Ga (which had bonds to 3 O)": {"ang": [1.94], "bond_index_ICOBI": [0.48]}}, "hydrogen_bonds_ang": [{"adsorbate O–H···O": 1.5}], "height_of_its_lowest_O_over_the_outermost_O_ang": 1.31, "its_most_changed_bonds_free_and_adsorbed_ang": {"O–H": [[0.961, 1.044]], "C–O": [[1.432, 1.466]]}, "angles_free_and_adsorbed_deg": {"at its bonded O": [[108.0], [110.3]]}, "largest_move_in_the_slab_but_for_H_ang": {"Ga": 0.33}, "shortest_distance_to_its_periodic_images_ang": 8.26}, "parts_of_the_energy_eV": {"straining_the_slab": 0.37, "straining_the_adsorbate": 0.2, "joining_the_two_in_those_shapes": -2.69}, "rVV10's_term_within_the_whole_eV": -0.32, "bader_charges_e": {"net_on_the_adsorbate's_atoms": 0.06, "at_its_closest_bonds_before_and_after": {"adsorbate O (which had bonds to 1 C and 1 H)": [-1.11, -1.2], "surface Ga (which had bonds to 3 O)": [1.85, 1.94]}}, "dipole_of_the_free_adsorbate_debye": 1.6, "shift_of_the_vacuum_level_on_adsorption_eV": -0.72, "other_relaxed_structures": [{"binding": "Its O is bonded to 1 Ga of the surface. It donates 1 hydrogen bond.", "closest_bonds": ["adsorbate O (which had bonds to 1 C and 1 H) to surface Ga (which had bonds to 3 O), 1.92 Å"], "energy_from_the_same_zero_eV": -2.08}], "structure": {"about": "In Å, from the slab's nearest atom, with z along the outward normal.", "cell_ang": [[11.595, 0.0, 0.0], [-2.913, 11.854, 0.0], [0.0, 0.0, 29.0]], "adsorbate": ["C -1.04 3.54 2.94", "C -0.60 2.15 2.57", "C 0.91 2.00 2.50", "O -1.21 1.81 1.28", "H -0.57 4.28 2.28", "H -2.12 3.64 2.88", "H -0.73 3.77 3.96", "H -1.02 1.42 3.27", "H 1.19 0.96 2.29", "H 1.31 2.67 1.73", "H 1.35 2.26 3.46", "H -0.73 0.98 0.86"], "nearest_atoms_of_the_slab": ["O 0.00 0.00 0.00", "Ga -1.20 3.13 -0.15", "O 0.34 4.00 -0.10", "O -2.61 -0.41 -0.04", "Ga -1.12 0.02 -1.55", "O -1.31 1.95 -1.59", "Ga 1.65 0.41 -0.43", "O 3.05 4.21 -0.04", "O -2.71 4.17 -0.10", "O 3.19 -0.40 -0.01", "Ga 1.50 3.80 -1.49", "O 1.76 1.83 -1.57", "Ga -4.14 0.46 -0.37", "Ga -2.59 6.00 -0.45"]}}, "orbital_levels_from_the_vacuum_eV": {"about": "A thin slab's edges differ from a thick crystal's, and may be those of either face. An empty level within 1.2 eV of the vacuum is left out.", "r²SCAN+rVV10": {"clean_slab_over_the_whole_zone": {"highest_filled": -6.41, "lowest_empty": -4.49}, "free_adsorbate": {"highest_filled": -6.49}, "with_the_adsorbate_on_the_mesh": {"highest_filled": -5.69, "lowest_empty": -3.74, "shares_of_those_on_the_adsorbate": [0.0, 0.01]}}, "HSE06": {"clean_slab_over_the_whole_zone": {"highest_filled": -7.19, "lowest_empty": -4.08}, "free_adsorbate": {"highest_filled": -7.42}, "with_the_adsorbate_on_the_mesh": {"highest_filled": -6.49, "lowest_empty": -3.35, "shares_of_those_on_the_adsorbate": [0.0, 0.01]}}}, "runs_below": "They are those on the slab with its adsorbate, and any that ran out of memory. The references' had like inputs, and are left out with their warnings. The first steps were stopped after six on purpose, which the DFT code can call a failure.", "run_times": ["relaxations with a learned potential, and not DFT (132 atoms): 32 s on one shared H100.", "search for poses with the learned potential PET-MAD-S 1.6.0 and D3 (132 atoms): 1,105 s on 16 vCPUs (Intel Xeon).", "r²SCAN+rVV10 first steps from several poses in the DFT code, 3 runs (132 atoms): 140 to 1,013 s each on 8 vCPUs (AMD EPYC).", "r²SCAN+rVV10 relaxation, 4 runs (132 atoms): 215 to 371 s each on 8 vCPUs (AMD EPYC, Intel Xeon).", "r²SCAN+rVV10 single point, 2 runs (132 atoms): 171 to 271 s each on 8 vCPUs (AMD EPYC).", "rev-vdW-DF2 and RPBE single points (132 atoms): 58 s on 8 vCPUs (Intel Xeon).", "HSE06 single point (132 atoms): 504 s on 8 vCPUs (AMD EPYC).", "run in the DFT code that needed more memory: 868 s on 8 vCPUs (AMD EPYC).", "ωB97M-V single point (132 atoms): 668 s on 16 vCPUs (AMD EPYC)."]}